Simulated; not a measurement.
{"formula": "AuTeCl", "space_group": "P2_1/c", "property": "Mössbauer parameters", "of": {"nucleus": "197Au"}, "method": {"name": "r²SCAN+rVV10", "program": "dft", "known_error": "Those of linear gold(I) were 11 to 38% too small, and those of square-planar gold(III) up to 1.9 mm/s off, most of all where the measured one is near zero."}, "notes": ["Spin–orbit coupling is left out, which can move the gradients at and beside Au and Te. In our tests it moved some heavy elements' by next to nothing, and Bi's in Bi₂Se₃ by over half."], "caution": "The crystal's structure or ground state is in some doubt; see the notes after the results.", "values": {"sites": {"Au": {"isomer_shift_mm_per_s": null, "quadrupole_splitting_mm_per_s": 2.02, "Vzz_1e21_V_per_m2": 18.9, "asymmetry": 0.15, "Vzz_axis": "at 87° to its shortest bond (to Cl)"}}}, "structure": {"cell": {"a": 6.237, "b": 7.45, "c": 7.151, "beta": 104.02}, "sites": [["Au", "4e", 0.0264, 0.1344, 0.2606], ["Te", "4e", 0.2173, 0.6306, 0.9889], ["Cl", "4e", 0.3115, 0.1007, 0.0922]], "relaxed_in": "r²SCAN+rVV10", "starting_structure": "a calculated one from the Alexandria database"}, "ground_state": {"method": "r²SCAN+rVV10", "program": "dft", "energy_above_hull_meV_per_atom": 0, "magnetic_order": "none"}, "notes_on_the_results": {"notes": ["The parameters are for atoms at rest. Velocities are for the γ ray of 77.3 keV. The splitting has the sign of eQVzz, for the ground level's tabulated quadrupole moment Q of +547 mb (Stone, IAEA, INDC(NDS)-0833, 2021).", "At Au the isomer shift comes out as +1.44 mm/s.", "By Löwdin's projections in the DFT code, Au's d orbitals hold 9.52 electrons, and dxy + dx²−y² − (dxz + dyz)/2 − dz² is −0.34, with z along the axis of Vzz. These counts move charge from anions to cations, so they compare only between sites with like neighbours, and to about 0.03 electron. A positive imbalance makes Vzz more positive, but uneven p orbitals, which aren't counted, often outweigh it.", "The isomer shift is against a source in Pt, from the density at the nucleus by a straight line that is fitted to the measured shifts of 12 sites. It misses those by nearly a fifth of their range, so the shift isn't given as a value.", "The remaining notes are on the crystal's structure and ground state.", "In our tests on compounds of Rh, Ir, Pd, Pt or Au with oxygen or a halogen, so narrow a gap in r²SCAN+rVV10 was typically 45 to 65% narrower than HSE06's, which may itself be too wide."]}, "run_times": {"this_property": ["r²SCAN+rVV10 single point with electric field gradients (12 atoms, 120 k-points): 33 s on 4 vCPUs (Intel Xeon).", "r²SCAN+rVV10 single point (12 atoms, 120 k-points): 15 s on 16 vCPUs (Intel Xeon).", "Together these used 6.2 vCPU-minutes."]}}